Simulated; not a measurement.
{"formula": "TlTe", "space_group": "I4/mcm", "property": "band gap", "method": {"name": "HSE06, without phonons or spin–orbit coupling, but for the values that name the coupling", "program": "dft", "known_error": "In our tests HSE06 closed several narrow gaps, of up to 0.3 eV, and an optical one of 0.75 eV. A zero can also be false where the real crystal has a lower symmetry."}, "notes": ["The calculation keeps the crystal's symmetry, so it could miss a gap that needs orbitals or charges to order, or atoms to pair."], "values": {"band_gap_eV": 0.0, "band_gap_with_spin_orbit_eV": 0.0}, "structure": {"cell": {"a": 13, "c": 6.171}, "sites": [["Tl", "16k", 0.0801, 0.2297, 0], ["Te", "4a", 0, 0, 0.25], ["Te", "4d", 0, 0.5, 0], ["Te", "8h", 0.1638, 0.6638, 0]], "relaxed_in": "r²SCAN+rVV10", "starting_structure": "a measured one from the Crystallography Open Database"}, "ground_state": {"method": "r²SCAN+rVV10", "program": "dft", "energy_above_hull_meV_per_atom": 0, "band_gap_eV": 0.0, "band_gap_with_spin_orbit_eV": 0.0, "magnetic_order": "none"}, "notes_on_the_results": {"notes": ["The valence and conduction bands overlap, by at least 0.64 eV.", "When HSE06 is made self-consistent with spin–orbit coupling, any gap is still under 0.05 eV."]}, "run_times": {"this_property": ["HSE06 single point with band energies (16 atoms, 45 k-points, bands at 14 k-points): 60 s on 16 vCPUs (AMD EPYC).", "HSE06+SOC single point with band energies (16 atoms, 45 k-points, bands at 3 k-points): 14 min on 8 vCPUs (AMD EPYC).", "Together these used 2.2 vCPU-hours."]}}